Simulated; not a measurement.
{"formula": "BiRuSe", "space_group": "P2_1/c", "property": "point defect", "of": {"defect": "Br on Se's site"}, "method": {"name": "DD-RSH-CAM supercell at one k-point, with the atoms held where r²SCAN left them after a search in PBEsol, and corrected for its size", "program": "VASP 6.6.1, with our DFT code for the band gap and the permittivities, and pydefect 0.10.1 for the correction", "known_error": "Seventeen donors' levels were 0.19 eV from measured ones on average, but the six deeper than 0.1 eV were 0.4 off and the worst 1.7."}, "notes": ["Charges from +1 to −1 were calculated, in a supercell of 48 atoms whose images lie 9.7 Å apart. There, at one mean-value k-point, away from Γ, VASP relaxed ten defect structures with PBEsol, and then, with r²SCAN, the best at each charge that the defect held. A relaxation stops, often at its first step in the second functional, once it is predicted to gain under 4 meV more in the first or 8 meV in the second, and that gain is counted. One that runs out of steps may have up to 50 meV left. The size correction (after Kumagai and Oba) uses a static permittivity of 35 to 39 by axis.", "Only the nearest neighbours are listed, so longer bonds may be left out.", "The remaining notes are on the crystal's structure and ground state.", "Without spin–orbit coupling, the gap in r²SCAN of a compound of Pb, Bi or Po can be far wider than the real one, as it is in PbTe and Bi₂Te₃."], "caution": "Some of these results are doubtful; see the notes after them.", "values": {"host_band_gap_eV": 0.83, "stable_charges": [1, 0], "further_charges_may_be_stable": true, "transition_levels": [{"charges": "+1/0", "above_valence_band_eV": null, "below_conduction_band_eV": null}]}, "structure": {"cell": {"a": 6.55, "b": 6.444, "c": 6.568, "beta": 113.34}, "sites": [["Bi", "4e", 0.145, 0.1375, 0.3749], ["Ru", "4e", 0.2966, 0.5123, 0.3024], ["Se", "4e", 0.3524, 0.6356, 0.6761]], "relaxed_in": "r²SCAN", "starting_structure": "a calculated one, made by putting other elements into a structure from the Materials Project or the Crystallography Open Database and relaxing it with the learned potential PET-OMat"}, "ground_state": {"method": "r²SCAN", "program": "our DFT code", "energy_above_hull_meV_per_atom": 0, "magnetic_order": "none"}, "notes_on_the_results": {"notes": ["VASP then ran DD-RSH-CAM on two of the defect's structures and on the perfect cell, with the atoms held. Those are the states that were stable in r²SCAN or might become so, and the hybrid hasn't tested any other charge. The valence-band top is the perfect cell's highest level, moved by r²SCAN's step from its k-point to the true top, and the gap of 0.8 eV is DD-RSH-CAM's by our DFT code. These values leave out spin–orbit coupling, which narrows the ground state's gap by 0.05 eV. DD-RSH-CAM's share of exact exchange falls from 100% at short range to 4% at long range, which is the inverse of the crystal's electronic permittivity, and is half way between at 0.4 Å. Where a band edge is made of d levels whose shell isn't full, DD-RSH-CAM's gap can be far too wide: by 1 to 3 eV in the monoxides from MnO to NiO (Liu et al., 2020, J. Phys.: Condens. Matter 32, 015502). In our tests it is 0.7 eV too wide in TiO₂, whose shell is empty, and in LiCoO₂, whose cobalt has no moment, it is 6.5 eV where HSE06 gives 4.2.", "A carrier is widely spread in the hybrid. In so small a cell its exchange with itself and the size correction then make its level too deep, so that isn't settled.", "As the Fermi level rises through the gap, the defect's charge goes from +1 to 0. (+1/0) isn't settled, and came out 0.62 eV above the valence-band top and 0.20 eV below the conduction-band bottom. No negative state was found to be stable in the gap.", "Counting from the valence-band top, the study from r²SCAN's energies, in HSE06's gap of 0.9 eV, has (+1/0) shallow, under 0.01 eV from the conduction-band bottom by a hydrogen-like model.", "At a charge of +1, it has 3 Ru at 2.47 to 2.54 Å and 1 Bi at 2.98 Å, where Se had 3 Ru at 2.44 to 2.49 Å and 1 Bi at 2.84 Å. At a charge of 0, with one unpaired electron and 57% of the atoms' spin on two Ru, it has 3 Ru at 2.47 to 2.53 Å and 1 Bi at 2.98 Å, where Se had 3 Ru at 2.44 to 2.49 Å and 1 Bi at 2.84 Å.", "At a charge of 0, DD-RSH-CAM leaves a force of 1.2 eV/Å, net of any in the perfect cell, on an atom, so that state might gain up to some tenths of an eV by relaxing. At a charge of 0 a carrier has a wide orbital, which in so small a cell gains up to 0.08 eV too much by exchange with itself, so it may be bound that much less.", "At a charge of −1 the extra electrons spread widely from each of the search's usual starting structures that settled in PBEsol, whose conduction band lies too low. So four distorted starting structures were relaxed again at a k-point where that band lies 0.40 eV higher. None gave a settled structure with those electrons localised in the gap. A DX centre isn't ruled out."]}, "run_times": {"this_property": ["Our DFT code, r²SCAN DFPT permittivity and Born charges with their ground state (12 atoms, 150 k-points, further k-points of its own for the field's response): 2.4 min on 16 vCPUs (AMD EPYC).", "Our DFT code, RPA@r²SCAN dielectric matrix at one q-point with its ground state (12 atoms, 4 k-points, 1,062 empty bands, 150 eV screening cutoff): 36 s on 16 vCPUs (AMD EPYC).", "Our DFT code, DD-RSH-CAM single point, 2 runs (12 atoms, 64 k-points): 3.7 to 3.8 min each on 16 vCPUs (AMD EPYC).", "Our DFT code, DD-RSH-CAM's screened stand-in single point with band energies (12 atoms, 64 k-points, bands at 6 k-points): 4.7 min on 16 vCPUs (AMD EPYC).", "Our DFT code, r²SCAN single point (12 atoms, 40 k-points): 11 s on 4 vCPUs (AMD EPYC).", "Our DFT code, HSE06 single point with band energies (12 atoms, 64 k-points, bands at 6 k-points): 3.3 min on 16 vCPUs (AMD EPYC).", "Our DFT code, HSE06 single point (12 atoms, 64 k-points): 2.4 min on 16 vCPUs (AMD EPYC).", "Our DFT code, r²SCAN single point with band energies (12 atoms, 80 k-points, bands at 4 k-points): 16 s on 4 vCPUs (AMD EPYC).", "Our DFT code, r²SCAN DFPT Γ-point phonons, permittivity and Born charges with their ground state (12 atoms, 150 k-points, further k-points of its own for the field's response): 4.4 min on 16 vCPUs (AMD EPYC).", "pydefect, finite-size charge corrections, 10 runs: 2 to 3 s each on 4 vCPUs (AMD EPYC), summing to 21 s.", "Its runs, timed or not, include those on the perfect crystal, and the semilocal search for the defect's structures."]}}